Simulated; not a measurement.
{"material": "amorphous SiO₂/largely crystalline HfO₂ with an oxide layer of Ti, at 10.9×10¹⁴ cations/cm²", "family": "thinner and thicker dipole layers between amorphous silica and largely crystalline hafnia", "design": {"dopant": "Ti", "codopant": null, "share": 50, "cations": 12}, "added_cations_1e14_per_cm2": {"Ti": 10.88}, "method": "Learned potentials made this structure. NEP89 quenched the two films, and PET-MAD relaxed them, and then, with every mass set to 25 u, melted the middle of the stack at 5000 K, held it at 3200 K for 4.5 ps, cooled it to 1400 K in 9 ps and then to 100 K, and relaxed it. r²SCAN at 500 eV (PAW, Γ point, dipole correction) then relaxed it for up to 12 steps, towards 0.12 eV/Å. Atoms tagged 0 stayed where the potentials put them, and those tagged 2 moved as one body. The undoped stacks' and crystalline oxides' values were calculated beforehand in the DFT code, with the same PAW files. A threshold shift is the vacuum step of a blank, which is the same stack with a layer of HfO₂, less this stack's. The blank's layer has as many cations as this one. What HSE06 adds to the blank is taken from a blank with eight. No cell was tested for whether bonds still join the silica to the hafnia.", "check_against_measurements": "At this dose the method failed its check. With La, Al and Y, mean shifts from the blank were 0.37 V off, where predicting no shift gives 0.29, though the three came out in the measured order. From the stack with no layer, which wasn't the check's zero, they were 0.20 V off. The measured values were interpolated or scaled from other doses, and the other elements and quantities are unchecked at this one. Measured with Ti alone, in other stacks: about +0.25 V for 1 nm of its oxide (Maeng et al., Applied Physics Letters 96, 082905, 2010).", "limits": "There is no silicon channel, gate metal or fixed charge, and the layer was put at the interface by hand. The potentials have no explicit long-range electrostatics. PET-MAD's energies favour large dipoles more than r²SCAN's do, so it probably exaggerates differences between layers. The slab's free faces can set its gap. The melt's height is fixed by an assumed volume for each oxide, which the added thickness mostly repeats.", "note": "This is one small glass. Its step scatters from glass to glass by 0.6 to 1.2 V, depending on the layer, so only the mean of many is a prediction. A state's shares are as the DFT code divides it among the atoms, and another division would give other shares.", "zero_of_the_shifts": "The blank only adds HfO₂ to HfO₂, which should shift nothing, yet its vacuum step lies 0.41 ± 0.05 V from that of the stack with no layer, for an unknown cause. So the zero of these shifts is unsure by about that much, and those from the blank were mostly more negative than the measured ones. This layer's mean shift is negative from the blank and positive from the stack with no layer, so the calculation doesn't show which way it moves a threshold.", "threshold_shift_of_all_cells_V": {"mean": -0.198, "standard_error": 0.073, "cells": 126, "mean_from_the_stack_with_no_layer": 0.211}, "r2SCAN": {"vacuum_step_hafnia_less_silica_eV": -1.542, "slab_gap_eV": 2.882, "highest_filled_state_shares": {"O": 0.96, "Si": 0.0, "Hf": 0.04, "Ti": 0.0}, "lowest_empty_state_shares": {"O": 0.19, "Si": 0.0, "Hf": 0.03, "Ti": 0.78}, "threshold_shift_V": -0.234, "largest_force_left_eV_per_angstrom": 0.085, "dopants": {"Ti": {"effective_coordination_number": 4.34, "oxygen_bond_angstrom": 1.876, "share_of_its_oxygens_on_Si": 0.19, "share_of_its_oxygens_on_Hf": 0.71}}, "Si_O_Si_bridges": 43, "oxygens_on_one_Si": 10, "O_O_bonds": 0}, "structure_from_the_learned_potentials": {"cell_angstrom": [10.5, 10.5, 30.0], "elements": "O Si O Si O O O O O O Si O Si O O O O Si O Si O O O Si O O Si O O O O Si Si Si O O Si O Si O O O O O O O Si Si Si O Si O Si Si O Si O O O O Si O Si Si O O O O O O Si O O Hf O O O O O O O Hf O O Hf O O Hf Hf Hf Hf O O O O O Hf O O O O O Hf O Hf Hf Hf O Hf O Hf Hf O O O Hf O Hf Hf O O O O Hf O O O O O O Hf O O Hf O O Hf O O Hf Hf O O O O Ti O Ti Ti O Ti O O O O Ti O O O O Ti O O Ti O Ti Ti O Ti Ti O O O O Ti O O O O O", "tags": "100011000101101101011011100110011111000111001110001001111000010000000100112112122211122211122211212112212121122112112112212212222112221121122211111111111111111111111111111111111111", "positions_angstrom": [[0.944, 3.181, 10.327], [8.499, 0.38, 6.45], [6.005, 5.307, 8.042], [9.253, 5.872, 6.985], [5.523, 2.242, 11.758], [4.706, 4.455, 10.076], [2.183, 1.842, 8.231], [8.112, 10.235, 7.893], [0.698, 2.908, 6.311], [5.944, 9.063, 9.377], [9.8, 2.844, 7.158], [0.282, 5.765, 9.916], [0.961, 1.87, 9.359], [5.594, 0.103, 7.424], [1.338, 4.97, 12.192], [8.06, 1.927, 11.841], [1.512, 9.627, 7.9], [4.73, 8.484, 10.294], [10.091, 1.973, 8.494], [9.752, 7.018, 9.756], [1.317, 9.261, 17.167], [7.318, 10.379, 5.438], [6.721, 0.908, 9.807], [4.432, 9.326, 13.224], [2.745, 5.662, 19.009], [7.854, 5.862, 6.153], [1.434, 7.113, 6.136], [7.725, 10.42, 13.619], [3.161, 8.473, 9.755], [1.994, 0.681, 5.87], [9.397, 4.352, 7.524], [0.218, 9.761, 10.995], [8.767, 0.692, 12.616], [8.235, 5.624, 11.917], [0.051, 8.421, 10.06], [4.539, 9.408, 11.637], [5.011, 2.874, 6.235], [5.503, 6.865, 5.935], [4.252, 7.87, 5.943], [5.081, 6.983, 10.738], [1.636, 0.408, 14.827], [0.921, 0.508, 10.221], [9.069, 6.907, 8.249], [4.816, 9.271, 5.227], [8.589, 6.85, 10.896], [6.869, 8.353, 18.777], [5.121, 5.472, 11.326], [2.5, 8.381, 8.291], [2.096, 2.129, 6.626], [8.59, 2.023, 6.428], [1.493, 9.55, 13.901], [5.71, 4.23, 5.654], [5.738, 3.947, 8.919], [0.347, 4.547, 11.002], [7.002, 3.408, 9.805], [6.848, 2.144, 10.815], [10.084, 1.266, 13.328], [1.685, 7.072, 7.755], [0.053, 6.23, 6.017], [9.991, 10.393, 6.144], [1.025, 9.971, 6.369], [5.48, 8.237, 13.861], [6.66, 10.376, 8.606], [6.28, 5.552, 6.441], [3.852, 8.416, 7.41], [5.303, 1.534, 5.353], [3.381, 3.003, 6.201], [5.571, 2.79, 7.78], [1.128, 8.597, 5.541], [3.358, 2.741, 13.531], [5.718, 0.02, 5.801], [2.946, 6.941, 5.45], [2.284, 0.499, 18.787], [8.843, 1.308, 17.388], [6.425, 9.181, 22.953], [8.184, 4.809, 16.264], [7.435, 0.52, 18.77], [6.422, 3.934, 22.954], [2.943, 8.398, 19.159], [8.175, 3.608, 24.765], [8.175, 8.859, 24.766], [4.673, 5.048, 23.248], [3.878, 1.225, 16.608], [1.197, 10.482, 21.108], [7.607, 3.799, 19.529], [9.924, 9.182, 22.95], [1.181, 1.166, 24.713], [8.173, 10.297, 23.24], [2.558, 4.565, 13.64], [2.813, 1.32, 20.591], [6.221, 4.143, 16.24], [9.927, 1.207, 22.759], [4.675, 1.166, 24.712], [2.921, 3.935, 22.955], [0.758, 2.451, 20.53], [5.008, 0.042, 18.679], [4.675, 10.296, 23.241], [4.58, 0.352, 21.136], [1.172, 3.606, 24.773], [3.086, 3.05, 19.762], [6.147, 6.114, 15.437], [6.424, 6.458, 22.763], [2.923, 7.712, 24.345], [7.881, 8.217, 15.342], [2.923, 2.459, 24.34], [1.446, 4.09, 19.501], [9.924, 2.461, 24.341], [4.69, 5.499, 21.168], [1.144, 9.301, 19.37], [1.17, 8.859, 24.767], [1.174, 5.046, 23.247], [9.949, 6.702, 20.639], [8.161, 10.306, 21.102], [2.926, 1.212, 22.753], [4.924, 7.84, 20.358], [3.123, 6.813, 20.632], [4.67, 3.606, 24.769], [6.468, 6.549, 20.573], [6.433, 1.009, 20.576], [9.927, 3.931, 22.954], [8.167, 1.169, 24.71], [1.152, 5.236, 21.109], [1.18, 6.418, 24.717], [1.173, 10.298, 23.24], [9.886, 8.224, 18.966], [2.928, 6.462, 22.76], [2.922, 9.186, 22.958], [9.924, 6.458, 22.763], [8.176, 6.418, 24.718], [8.218, 7.756, 20.804], [4.86, 8.561, 18.394], [6.422, 1.208, 22.754], [4.675, 8.856, 24.766], [6.425, 7.71, 24.345], [4.156, 5.283, 12.59], [8.154, 5.147, 21.064], [9.924, 7.714, 24.342], [4.196, 6.882, 17.255], [6.782, 0.418, 16.168], [6.422, 2.461, 24.338], [8.176, 5.048, 23.245], [4.674, 6.415, 24.722], [9.808, 6.633, 16.376], [6.716, 2.679, 17.524], [4.313, 4.175, 16.952], [6.734, 9.585, 14.897], [9.218, 10.126, 11.472], [0.239, 2.005, 14.899], [8.322, 9.238, 19.463], [9.312, 4.44, 11.586], [2.115, 0.559, 16.886], [9.084, 2.185, 15.621], [8.419, 2.318, 20.75], [9.244, 9.917, 16.762], [3.016, 8.868, 13.908], [4.676, 7.224, 15.416], [1.239, 4.484, 17.34], [0.694, 1.617, 16.873], [3.104, 5.945, 15.207], [9.213, 3.251, 18.219], [4.976, 2.078, 13.475], [1.161, 7.766, 20.795], [5.994, 2.792, 20.063], [10.267, 8.548, 16.38], [6.65, 5.435, 18.912], [8.17, 6.426, 15.22], [3.068, 5.375, 17.11], [0.417, 8.62, 14.684], [5.557, 1.116, 17.335], [9.884, 1.298, 20.783], [8.449, 6.051, 13.498], [1.013, 3.585, 14.647], [4.981, 0.214, 13.882], [10.019, 5.476, 19.0], [9.905, 4.866, 17.31], [9.913, 0.299, 19.168], [6.678, 5.214, 11.791], [1.139, 9.54, 12.324], [5.943, 3.061, 14.663], [5.198, 8.818, 16.263]]}, "structure_after_r2SCAN": {"cell_angstrom": [10.5, 10.5, 30.0], "elements": "O Si O Si O O O O O O Si O Si O O O O Si O Si O O O Si O O Si O O O O Si Si Si O O Si O Si O O O O O O O Si Si Si O Si O Si Si O Si O O O O Si O Si Si O O O O O O Si O O Hf O O O O O O O Hf O O Hf O O Hf Hf Hf Hf O O O O O Hf O O O O O Hf O Hf Hf Hf O Hf O Hf Hf O O O Hf O Hf Hf O O O O Hf O O O O O O Hf O O Hf O O Hf O O Hf Hf O O O O Ti O Ti Ti O Ti O O O O Ti O O O O Ti O O Ti O Ti Ti O Ti Ti O O O O Ti O O O O O", "tags": "100011000101101101011011100110011111000111001110001001111000010000000100112112122211122211122211212112212121122112112112212212222112221121122211111111111111111111111111111111111111", "positions_angstrom": [[1.011, 3.138, 10.325], [8.499, 0.38, 6.45], [6.005, 5.307, 8.042], [9.253, 5.872, 6.985], [5.82, 2.315, 11.904], [4.742, 4.435, 10.106], [2.183, 1.842, 8.231], [8.112, 10.235, 7.893], [0.698, 2.908, 6.311], [5.998, 9.018, 9.31], [9.8, 2.844, 7.158], [0.349, 5.697, 9.79], [0.972, 1.85, 9.343], [5.594, 0.103, 7.424], [1.446, 5.024, 12.076], [8.322, 1.827, 11.584], [1.512, 9.627, 7.9], [4.775, 8.472, 10.222], [10.091, 1.973, 8.494], [9.86, 6.983, 9.69], [1.544, 9.127, 16.916], [7.318, 10.379, 5.438], [6.63, 0.906, 9.811], [4.603, 9.292, 13.107], [2.806, 5.562, 18.8], [7.854, 5.862, 6.153], [1.434, 7.113, 6.136], [7.856, 10.409, 13.454], [3.189, 8.463, 9.742], [1.994, 0.681, 5.87], [9.397, 4.352, 7.524], [0.364, 9.666, 10.9], [8.933, 0.602, 12.442], [8.349, 5.618, 11.825], [0.237, 8.341, 9.949], [4.642, 9.444, 11.53], [5.011, 2.874, 6.235], [5.503, 6.865, 5.935], [4.252, 7.87, 5.943], [5.13, 6.978, 10.673], [1.831, 0.278, 14.625], [0.97, 0.477, 10.174], [9.069, 6.907, 8.249], [4.816, 9.271, 5.227], [8.732, 6.865, 10.859], [7.05, 8.235, 18.336], [5.221, 5.492, 11.294], [2.5, 8.381, 8.291], [2.096, 2.129, 6.626], [8.59, 2.023, 6.428], [1.688, 9.401, 13.739], [5.71, 4.23, 5.654], [5.738, 3.947, 8.919], [0.433, 4.532, 10.927], [7.045, 3.406, 9.756], [6.973, 2.144, 10.776], [10.272, 1.137, 13.145], [1.685, 7.072, 7.755], [0.053, 6.23, 6.017], [9.991, 10.393, 6.144], [1.025, 9.971, 6.369], [5.683, 8.186, 13.66], [6.66, 10.376, 8.606], [6.28, 5.552, 6.441], [3.852, 8.416, 7.41], [5.303, 1.534, 5.353], [3.381, 3.003, 6.201], [5.571, 2.79, 7.78], [1.128, 8.597, 5.541], [3.518, 2.746, 13.443], [5.718, 0.02, 5.801], [2.946, 6.941, 5.45], [2.485, 0.342, 18.527], [9.072, 1.212, 17.154], [6.538, 8.948, 22.644], [8.338, 4.742, 16.11], [7.672, 0.36, 18.487], [6.536, 3.702, 22.646], [3.15, 8.299, 18.954], [8.289, 3.376, 24.456], [8.288, 8.627, 24.457], [4.786, 4.816, 22.939], [4.067, 1.131, 16.383], [1.332, 10.302, 20.82], [7.791, 3.518, 19.261], [10.037, 8.95, 22.641], [1.295, 0.933, 24.404], [8.287, 10.064, 22.931], [2.669, 4.543, 13.504], [2.952, 1.181, 20.312], [6.34, 4.243, 16.381], [10.04, 0.975, 22.45], [4.789, 0.933, 24.403], [3.034, 3.703, 22.646], [0.921, 2.27, 20.288], [5.257, -0.023, 18.442], [4.789, 10.063, 22.932], [4.685, 0.128, 20.844], [1.285, 3.373, 24.464], [3.199, 2.917, 19.48], [6.284, 6.058, 15.284], [6.538, 6.226, 22.454], [3.037, 7.479, 24.036], [8.005, 8.166, 15.204], [3.037, 2.226, 24.031], [1.538, 3.906, 19.209], [10.038, 2.229, 24.032], [4.82, 5.304, 20.838], [1.324, 9.149, 19.087], [1.283, 8.626, 24.458], [1.287, 4.814, 22.938], [10.11, 6.538, 20.347], [8.287, 10.057, 20.788], [3.04, 0.98, 22.444], [5.165, 7.654, 20.04], [3.308, 6.7, 20.36], [4.783, 3.374, 24.46], [6.594, 6.258, 20.253], [6.549, 0.752, 20.26], [10.04, 3.698, 22.645], [8.28, 0.936, 24.401], [1.179, 5.017, 20.817], [1.294, 6.186, 24.408], [1.286, 10.066, 22.931], [10.065, 8.106, 18.599], [3.042, 6.229, 22.452], [3.036, 8.954, 22.649], [10.037, 6.225, 22.454], [8.289, 6.185, 24.409], [8.331, 7.51, 20.401], [5.037, 8.49, 18.118], [6.536, 0.976, 22.445], [4.789, 8.623, 24.457], [6.538, 7.477, 24.036], [4.297, 5.336, 12.589], [8.242, 4.912, 20.744], [10.038, 7.482, 24.033], [4.379, 6.779, 17.052], [6.939, 0.348, 15.979], [6.535, 2.228, 24.029], [8.289, 4.815, 22.936], [4.788, 6.183, 24.413], [9.976, 6.534, 16.124], [7.032, 2.595, 17.347], [4.384, 4.046, 16.907], [6.878, 9.524, 14.702], [9.354, 9.934, 11.397], [0.426, 1.916, 14.693], [8.469, 9.06, 19.108], [9.399, 4.416, 11.499], [2.325, 0.447, 16.629], [9.291, 2.14, 15.413], [8.557, 2.088, 20.498], [9.485, 9.869, 16.428], [3.217, 8.734, 13.783], [4.793, 7.148, 15.197], [1.409, 4.381, 17.076], [0.918, 1.53, 16.645], [3.202, 5.878, 15.064], [9.51, 3.105, 18.056], [5.138, 2.08, 13.562], [1.306, 7.598, 20.497], [6.13, 2.541, 19.767], [10.462, 8.436, 16.19], [6.75, 5.138, 18.51], [8.296, 6.378, 15.082], [3.185, 5.286, 16.937], [0.619, 8.449, 14.488], [5.759, 1.115, 17.108], [10.056, 1.103, 20.495], [8.623, 6.03, 13.388], [1.12, 3.531, 14.449], [5.128, 0.16, 13.81], [10.145, 5.413, 18.672], [10.064, 4.759, 17.018], [10.129, 0.16, 18.874], [6.788, 5.25, 11.708], [1.352, 9.43, 12.169], [5.995, 3.031, 14.84], [5.279, 8.76, 16.023]]}, "run_times": ["melt and quench of 2 cells with the learned potential PET-MAD, 64 runs (180 atoms): 2,387 to 5,662 s each on 4 vCPUs (AMD EPYC, Intel Xeon).", "r²SCAN relaxation, 128 runs (180 atoms): 97 to 650 s each on 16 vCPUs (AMD EPYC, Intel Xeon).", "HSE06 single point, 4 runs (180 atoms): 464 to 600 s each on 16 vCPUs (AMD EPYC)."]}